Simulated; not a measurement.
{"formula": "GaN", "space_group": "F-43m", "property": "point defect", "of": {"defect": "Si on N's site"}, "method": {"name": "HSE06 supercell at one k-point, with the atoms held where r²SCAN left them after a search in PBEsol, and corrected for its size", "program": "VASP 6.6.1, with our DFT code for the band gap and the permittivities, and pydefect 0.10.1 for the correction", "known_error": "Only two deep acceptors' levels were checked, which were 0.06 and 0.13 eV deeper than measured."}, "notes": ["Each charge's spin was chosen in PBEsol, at a k-point that splits degenerate levels, so a higher one may be the true one. Only the nearest neighbours are listed, so longer bonds may be left out.", "The remaining notes are on the crystal's structure and ground state.", "The gap in r²SCAN is typically 20 to 30% too narrow, by our tests."], "caution": "Some of these results are doubtful; see the notes after them.", "structure": {"cell": {"a": 4.498}, "sites": [["Ga", "4a", 0, 0, 0], ["N", "4c", 0.25, 0.25, 0.25]], "relaxed_in": "r²SCAN", "starting_structure": "a calculated one from the Open Quantum Materials Database"}, "values": {"host_band_gap_eV": 3.0, "stable_charges": null, "transition_levels": [{"charges": "+3/+1", "above_valence_band_eV": 0.88, "below_conduction_band_eV": 2.13}, {"charges": "+1/-1", "above_valence_band_eV": null, "below_conduction_band_eV": null}]}, "ground_state": {"method": "r²SCAN", "program": "our DFT code", "energy_above_hull_meV_per_atom": 7, "magnetic_order": "none"}, "repeats": [{"of": "the study of a defect in HSE06", "report": ["Where the record gives no value, any figure that this repeat has for it isn't a value either.", "Our DFT code repeated one HSE06 run for each charge that counts, on the structure that was picked from VASP's runs, with its own PAW files. Counting from the valence-band top, it has (+3/+1) at 0.86 eV (0.88 eV); (+1/−1) unsettled at 1.76 eV (unsettled at 1.77 eV). VASP's values are in brackets. The gap, the step from the supercell's k-point to the true valence-band top and the permittivity weren't repeated. Our DFT code's orbitals weren't examined, so VASP's runs decide which states count."], "run_times": {"this_calculation": ["Our DFT code, HSE06 single point, 5 runs (54 atoms, 1 k-point): from 26 s (charged cell) to 66 s (spin-polarised, charged cell) on 16 vCPUs (AMD EPYC), summing to 3.4 min.", "pydefect, finite-size charge corrections, 4 runs: 2 s each on 4 vCPUs (Intel Xeon), summing to 8 s.", "Our DFT code, r²SCAN single point with band energies (2 atoms, 9×9×9 k-mesh, bands at 26 k-points): 4 s on 4 vCPUs (AMD EPYC).", "Together these used 56 vCPU-minutes."]}}], "notes_on_the_results": {"notes": ["Charges from +3 to −1 were calculated, in a supercell of 54 atoms whose images lie 9.5 Å apart. There, at one mean-value k-point, away from Γ, VASP relaxed 16 defect structures with PBEsol, and then, with r²SCAN, the best at each charge that the defect held. A relaxation stops, often at its first step in the second functional, once it is predicted to gain under 4 meV more in the first or 8 meV in the second, and that gain is counted. One that runs out of steps may have up to 50 meV left. The size correction (after Kumagai and Oba) uses a static permittivity of 9.9.", "VASP then ran HSE06 on four of the defect's structures and on the perfect cell, with the atoms held. Those are the states that were stable in r²SCAN or might become so, and the hybrid hasn't tested any other charge. The valence-band top is the perfect cell's highest level, moved by r²SCAN's step from its k-point to the true top, and the gap of 3.0 eV is HSE06's by our DFT code.", "As the Fermi level rises through the gap, the defect's charge seems to go from +3 to +1, then −1. (+3/+1) lies 0.88 eV above the valence-band top and 2.13 eV below the conduction-band bottom. It takes more than one electron at once (negative U), and there the charge +2 lies 0.44 eV higher. (+1/−1) isn't settled: at a charge of 0, a further electron may well be held like the one before it, but this method can't show by how much. Whatever that state's energy, the charges +1 and −1 cross 1.77 eV above the valence-band top and 1.23 eV below the conduction-band bottom, so the donor level is at least that deep. The charge of −1 may not be stable at all, since the state at a charge of 0 may lie lower.", "Counting from the valence-band top, the study from r²SCAN's energies, in the same gap, has (+3/+1) at 0.69 eV; (+1/−1) unsettled at 1.79 eV. Not all of that study's levels are settled.", "At a charge of −1, it has 4 Ga at 2.15 Å, where N had 4 Ga at 1.95 Å. At a charge of +1, with two unpaired electrons, it has 4 Ga at 2.20 to 2.27 Å, where N had 4 Ga at 1.95 Å. At a charge of +3, it has 2 N at 1.82 Å, where N had 4 Ga at 1.95 Å, and lies 1.6 Å off the site.", "HSE06 often makes so wide a gap too narrow, by a few tenths of an eV or, in the widest, by over 2 eV, so levels may lie further from one edge or both than is given, and one just inside the true gap may be missed.", "The remaining notes are on the crystal's structure and ground state.", "The crystal lies 7 meV per atom above another structure of this formula, one from the Materials Project in space group P6_3mc."]}, "run_times": {"this_property": ["Our DFT code, r²SCAN single point (2 atoms, 7×7×7 k-mesh): 3 s on 4 vCPUs (Intel Xeon 6975P-C).", "Our DFT code, HSE06 single point (2 atoms, 7×7×7 k-mesh): 2 s on 16 vCPUs (AMD EPYC).", "Our DFT code, r²SCAN single point with band energies (2 atoms, 9×9×9 k-mesh, bands at 4 k-points): 5 s on 4 vCPUs (AMD EPYC).", "Our DFT code, r²SCAN DFPT Γ-point phonons, permittivity and Born charges with their ground state (2 atoms, 9×9×9 k-mesh, 9×9×9 k-mesh for the density and further k-points of its own for the field's response): 14 s on 4 vCPUs (Intel Xeon Platinum 8124M).", "pydefect, finite-size charge corrections, 28 runs: 2 to 3 s each on 4 vCPUs (AMD EPYC), summing to 59 s.", "Its runs, timed or not, include those on the perfect crystal, and the semilocal search for the defect's structures."]}}